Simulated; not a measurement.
{"fragment": "Al(N(CH3)2)(CH3)", "formula": "AlC3H9N", "face": "Mo(321)", "about": "Part of a network of reactions for the thermal atomic layer deposition of Mo on itself. The slab was cut from the crystal at rev-vdW-DF2's lattice (a = 3.149 Å), and is 8.2 Å thick, with its lowest 45% of atoms held. It has narrow (110) terraces, between close-packed steps. In rev-vdW-DF2's tests of this slab with Cl, CO and an adatom, a finer k-mesh than the energies' moved an energy of adsorption by up to 0.02 eV (0.9%), a wider cell (where the site was the same) by 0.010 eV (0.5%), and more held layers by 0.007 eV (0.4%), where the percentages are of those energies' mean size.", "method": "Plane-wave PAW DFT. rev-vdW-DF2 made the structures and vibrations, from starts that learned potentials proposed, and r²SCAN+rVV10, optB88-vdW and RPBE are single points on those structures. optB88-vdW is close kin to rev-vdW-DF2, so their agreement shows little, and RPBE has no dispersion, so it binds large fragments too weakly. A star marks what is adsorbed. Each fragment is alone in its cell on a clean face, where a film that grows is crowded and rough. Energies are electronic, with no zero-point energy unless they say so. The slab is Mo66, with its lowest 30 atoms held, in a cell of 1.11 nm² by 25 Å, with a dipole correction. Its k-mesh is 2×2 shifted for structures and 3×3 for energies, which are extrapolated from a Gaussian smearing of 0.2 eV. Each energy had a search for lower electronic states. rev-vdW-DF2's also tested for a magnet, and the other methods have spin only where it found one. Free molecules and solids were relaxed in rev-vdW-DF2 too, in cells and meshes of their own, and each method has one cutoff for them and the slab. Atoms count as bonded within 1.22 times the sum of their covalent radii plus 0.1 Å, and hollows of different stacking aren't told apart. Wavenumbers are with the slab held still, so by the reduced mass the stretch of a bond to one of its atoms is too low, by up to about half where that atom is much the lighter.", "search": "The learned potential PET-MAD relaxed 112 starts, which were made by docking it at random sites. It then tried 96 changes to the lowest. Another learned potential relaxed 144 more starts. DFT relaxed 5 of the proposed structures.", "known_errors": ["Against 9 binding energies of H, O and small molecules on Ru, Rh and Ir, derived from measurements, the mean absolute error was 0.33 eV (29% of the mean size) in rev-vdW-DF2, 0.49 (43%) in r²SCAN+rVV10, 0.33 (29%) in optB88-vdW and 0.29 (25%) in RPBE. In rev-vdW-DF2, all of them were too strong. RPBE's error is mostly that of NH₃ and two alkanes, which it binds too weakly or not at all. In rev-vdW-DF2, 7 differences between them of over 0.2 eV (0.61 on average) were 25% off, and 100% had the right sign. So rev-vdW-DF2 missed our pass mark (0.2 eV and 25%, with differences under 50% off and 85% right in sign). Trends between faces are barely tested. No measured case had a halogen, a precursor or a large ligand, or was on Mo or a compound.", "In all 26 whole reactions that were checked against tabulated enthalpies (of metal halides, carbonyls and RuO₄), all four methods put the way from the gaseous precursor to the film too far uphill, by a mean 1.6 to 1.9 eV a molecule (47% to 57% of the mean size). Their spread doesn't show this error, and how it's shared among the steps is unknown.", "A random 75 early fragments were searched again, about three times as hard and from another seed. In rev-vdW-DF2 that found a state over 0.1 eV lower (3% of a mean formation energy) in 6 of them, by at most 0.8 eV. The larger ones among them had had about 50 to 65 starts on PET-MAD, where later ones have 112."], "first_starts_that_became_something_else_on_PET-MAD": {"Al(N(CH3)2)* + CH3*": 6, "Al(CH3)* + N(CH3)2*": 2}, "formation_energy_eV": {"reaction": "Al(solid) + 3 CH4(g) + NH3(g) → Al(N(CH3)2)(CH3)* + 3 H2(g)", "rev-vdW-DF2": -0.43, "r²SCAN+rVV10": -0.41, "optB88-vdW": -0.57, "RPBE": 1.19, "range": "1.76 eV, 271% of their mean size (0.16 eV without RPBE)", "signs": "differ, but only by RPBE's"}, "in_rev-vdW-DF2": {"bonded": "Al to 6 Mo; N to 1 Mo", "bonds_to_the_slab_Å": {"Al1–Mo(s)": [2.76, 2.79, 2.85, 3.15, 3.21, 3.27], "N10–Mo(s)": [2.17]}, "own_bonds_Å": {"Al1–C2": 1.99, "Al1–N10": 2.03, "C6–N10": 1.48, "N10–C11": 1.46}, "bader_charge_e": 0.04, "bader_charges_e": {"Al1": 1.49, "C2": -0.69, "C6": 0.3, "N10": -1.3, "C11": 0.25}, "work_function_eV": {"clean": 4.45, "with_it": 4.01}, "d_band_centre_of_the_bonded_atoms_when_clean_eV": -0.2, "largest_move_of_a_slab_atom_Å": 0.09, "wavenumbers_cm-1": "54 73 88 98 110 151 165 183 208 237 248 260 314 379 476 581 593 640 890 1017 1048 1101 1108 1153 1189 1344 1379 1383 1398 1406 1426 1436 1447 2636 2829 2889 2896 2899 2945 2970 2985 2988", "poses_and_their_eV_above_it_on_the_structures_mesh": [["Al to 6 Mo; N to 1 Mo", 0.0], ["Al to 5 Mo; C to 1 Mo; N to 1 Mo", 0.04], ["Al to 6 Mo; C to 2 Mo; N to 1 Mo", 0.07], ["Al to 6 Mo; N to 1 Mo", 0.08]], "structure_Å": "Al1 0.00 0.00 1.11; C2 -0.19 1.26 2.64; H3 -0.25 2.30 2.28; H4 0.68 1.20 3.31; H5 -1.11 1.07 3.23; C6 -1.07 -1.91 3.12; H7 -1.98 -1.33 2.91; H8 -1.36 -2.96 3.32; H9 -0.59 -1.50 4.03; N10 -0.14 -1.83 1.98; C11 1.06 -2.61 2.26; H12 1.51 -2.36 3.24; H13 1.84 -2.43 1.49; H14 0.83 -3.72 2.33; Mo(s) 1.03 -1.57 -1.42; Mo(s) -0.97 0.29 -1.46; Mo(s) 0.00 2.71 -0.72; Mo(s) 2.01 0.84 -0.73; Mo(s) -2.97 -0.49 0.00; Mo(s) -0.99 -2.40 0.06"}, "run_times": ["a search for a fragment's poses with the learned potential PET-MAD (80 atoms): 417 s on 16 vCPUs (AMD EPYC).", "relaxations with a learned potential, and not DFT (80 atoms): 32 s on one shared H100.", "rev-vdW-DF2 relaxation of a slab, 6 runs (66 to 80 atoms): 29 to 543 s each on 16 vCPUs (AMD EPYC, Intel Xeon).", "rev-vdW-DF2 single point on a slab, with a search for lower electronic states, 4 runs (66 to 80 atoms): 16 to 502 s each on 16 vCPUs (AMD EPYC, Intel Xeon).", "r²SCAN+rVV10 single point on a slab, with a search for lower electronic states, 2 runs (66 to 80 atoms): 117 to 161 s each on 16 vCPUs (AMD EPYC).", "optB88-vdW single point on a slab, with a search for lower electronic states, 2 runs (66 to 80 atoms): 36 to 56 s each on 16 vCPUs (AMD EPYC).", "RPBE single point on a slab, with a search for lower electronic states, 2 runs (66 to 80 atoms): 34 to 40 s each on 16 vCPUs (AMD EPYC).", "rev-vdW-DF2 force constants of an adsorbate by finite differences in the DFT code, 3 runs (80 atoms): 701 to 2,348 s each on 16 vCPUs (AMD EPYC, Intel Xeon)."]}